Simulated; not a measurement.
{"formula": "Zn4Se3S", "space_group": "R3m", "property": "dielectric response", "method": {"name": "r²SCAN perturbation theory, at 0 K", "program": "dft", "known_error": "In our tests against measurements, in r²SCAN, electronic permittivities of main-group and closed-shell compounds were typically 4% too high (65 crystals), and static ones under 20 were 4% off (85, mostly measured at room temperature)."}, "notes": ["The indices and the reflectance, at normal incidence, hold well below the gap and above the vibrations, and the polarisability is by Clausius and Mossotti's relation. A single permittivity is a mean over directions, and the single index and the reflectance follow from the mean electronic permittivity. The principal indices are listed lowest first, and the birefringence is their spread.", "Tensors have x along a and y in the plane of a and b, and a Born tensor is that of the atom at its site's listed position, with a row for each direction of the field. An element's sites are numbered in the structure's order.", "The listed frequencies are harmonic, at Γ and transverse, with each degenerate set given once. Stability away from Γ wasn't calculated.", "The static permittivity is for a cell that keeps its shape, so it leaves out any part from a piezoelectric strain.", "The remaining notes are on the crystal's structure and ground state.", "The gap in r²SCAN is typically 20 to 30% too narrow, by our tests."], "caution": "Some of these results are doubtful; see the notes after them.", "values": {"static_permittivity": 9.29, "electronic_permittivity": 6.16, "ionic_permittivity": 3.14, "refractive_index": 2.48, "principal_refractive_indices": [2.478, 2.484, 2.484], "birefringence": 0.006, "reflectance_below_the_gap": 0.181, "electronic_polarisability_Å3_per_formula_unit": 26.5, "static_permittivity_tensor": [[9.33, 0, 0], [0, 9.33, 0], [0, 0, 9.23]], "electronic_permittivity_tensor": [[6.17, 0, 0], [0, 6.17, 0], [0, 0, 6.14]], "born_charges_e": [{"site": "Zn1", "mean": 2.04, "tensor": [[2.05, 0, 0], [0, 2.05, 0], [0, 0, 2.03]]}, {"site": "Zn2", "mean": 2.01, "tensor": [[2.01, 0, 0], [0, 2.01, 0], [0, 0, 1.99]]}, {"site": "Zn3", "mean": 1.99, "tensor": [[2.0, 0, 0], [0, 2.0, 0], [0, 0, 1.97]]}, {"site": "Zn4", "mean": 2.12, "tensor": [[2.09, 0, 0], [0, 2.09, 0], [0, 0, 2.19]]}, {"site": "Se1", "mean": -1.99, "tensor": [[-2.0, 0, 0], [0, -2.0, 0], [0, 0, -1.97]]}, {"site": "Se2", "mean": -1.99, "tensor": [[-2.0, 0, 0], [0, -2.0, 0], [0, 0, -1.97]]}, {"site": "Se3", "mean": -1.99}, {"site": "S", "mean": -2.19, "tensor": [[-2.16, 0, 0], [0, -2.16, 0], [0, 0, -2.25]]}], "infrared_active_frequencies_cm-1": [45, 48, 61, 116, 124, 182, 209, 210, 212, 212, 225, 240, 249, 315], "permittivity_that_each_adds": [0.0, 0.0, 0.01, 0.01, 0.01, 0.0, 0.76, 0.62, 0.87, 0.06, 0.13, 0.0, 0.55, 0.13], "other_optical_frequencies_cm-1": [], "highest_polar_longitudinal_frequency_cm-1": 329}, "structure": {"cell": {"a": 3.957, "c": 38.791}, "sites": [["Zn", "3a", 0, 0, 0], ["Zn", "3a", 0, 0, 0.2482], ["Zn", "3a", 0, 0, 0.4966], ["Zn", "3a", 0, 0, 0.7448], ["Se", "3a", 0, 0, 0.3114], ["Se", "3a", 0, 0, 0.5598], ["Se", "3a", 0, 0, 0.8081], ["S", "3a", 0, 0, 0.0602]], "relaxed_in": "r²SCAN", "starting_structure": "a calculated one from the Alexandria database"}, "ground_state": {"method": "r²SCAN", "program": "dft", "energy_above_hull_meV_per_atom": 9, "magnetic_order": "none"}, "notes_on_the_results": {"notes": ["The k-mesh may be coarse for the vibrations. It wasn't refined further, since a small error in their forces would change the static permittivity by under 4%.", "Of the 3.14 that the ions add to the mean permittivity, 0.87 comes from the vibration at 212 cm⁻¹ (kinetic energy 53% Zn and 47% Se), 0.76 from that at 209 cm⁻¹ (52% Se and 47% Zn) and 0.62 from that at 210 cm⁻¹ (52% Zn and 48% Se). The polar vibrations' mean frequency, weighted by what each adds and taken over inverse squares, is 219 cm⁻¹.", "The lowest optical vibration's kinetic energy is 50% Se and 50% Zn, and the highest one's 78% S and 20% Zn."]}, "run_times": {"this_property": ["r²SCAN DFPT Γ-point phonons, permittivity and Born charges with their ground state (8 atoms, 100 k-points, further k-points of its own for the field's response): 3.2 min on 4 vCPUs (AMD EPYC 7R32)."]}}